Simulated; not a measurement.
{"formula": "FeNi5", "space_group": "C2/m", "property": "orbital make-up of the electronic states", "method": {"name": "r²SCAN, with Löwdin's projections of the states", "program": "our DFT code", "known_error": "In our tests on 61 crystals, our DFT code and VASP agreed within 0.05 eV on a centre and 1 point on a share nine times in ten, but another choice of orbitals often changes a share by 10 to 60% of itself, and typically moves a centre by 0.1 eV, or by 0.3 for an early metal's d and 0.7 for a metal's p."}, "notes": ["Our DFT code projects the states on free atoms' orbitals, made orthogonal by Löwdin's method, and our own script averages over energy, so counts and shares are approximate.", "A shell's centre is the mean energy of the middle 80% of its filled states, over all its element's atoms, and its marks are the means around their 10% and 90% points. Its count includes its share of the bonds, so a formally empty shell has one too.", "Energies are from the Fermi level, and states are counted down to −12 eV. A shell may have gaps between its marks, so its centre is a mean and needn't be a level. Weight in a distant band can pull a mark far out, and the centre too.", "Densities of states are of both spins, and are converged to about 5%, except beside narrow peaks and in dips. Those at the Fermi level are averaged over about 0.1 eV, so beside a steep edge they take in its tail.", "The rest of the states lies in shells that aren't named, such as most elements' outer s, or in no orbital, as between the atoms. Most metals' empty p shells aren't projected on, so their neighbours' counts and shares take in part of that weight.", "The remaining notes are on the crystal's structure and ground state.", "r²SCAN puts the magnetic metals Cr, Fe and Co too low in energy beside many of their compounds, so one that has been made can seem unstable, most of all where that element is among its competing phases.", "r²SCAN can give a metal moments that are too large, or that the real one lacks, and can choose the wrong order."], "caution": "The crystal's structure or ground state is in some doubt; see the notes after the results.", "values": {"filled_shells": {"Fe 3d": {"electrons_per_atom": 6.6, "centre_eV": -3.53, "lower_mark_eV": -5.3, "upper_mark_eV": -1.2}, "Ni 3d": {"electrons_per_atom": 8.8, "centre_eV": -2.33, "lower_mark_eV": -4.3, "upper_mark_eV": -0.8}}, "states_at_the_fermi_level_per_eV_per_atom": 0.8, "mean_states_per_eV_per_atom_in_ranges_from_the_fermi_level": {"−1.5 to 0 eV": 1.63, "−0.3 to 0 eV": 0.92, "0 to 0.3 eV": 0.87, "0 to 1.5 eV": 0.81}, "shares_at_the_fermi_level_percent": {"Ni 3d": 80, "Fe 3d": 8, "the rest": 12}, "states_at_the_fermi_level_per_eV_per_atom_of_its_element": {"Fe 3d": 0.39, "Ni 3d": 0.77}}, "structure": {"cell": {"a": 4.278, "b": 7.452, "c": 4.275, "beta": 109.16}, "sites": [["Fe", "2a", 0, 0, 0], ["Ni", "2d", 0, 0.5, 0.5], ["Ni", "4g", 0, 0.3342, 0], ["Ni", "4h", 0, 0.1685, 0.5]], "relaxed_in": "r²SCAN", "starting_structure": "a calculated one from the Alexandria database"}, "ground_state": {"method": "r²SCAN", "program": "our DFT code", "energy_above_hull_meV_per_atom": 30, "magnetic_order": "ferromagnetic"}, "notes_on_the_results": {"notes": ["Within 1.5 eV of the Fermi level the density of states, per eV and atom and averaged over about 0.1 eV, is highest (3.04) at −1.15 eV. Within 1.5 eV of the Fermi level it is lowest (0.53) at the upper end of that range.", "The remaining notes are on the crystal's structure and ground state.", "Another structure of this formula, one from Alexandria in space group Cmmm, lies 28 meV per atom below the crystal."]}, "run_times": {"this_property": ["Our DFT code, r²SCAN single point with density of states (6 atoms, 900 k-points, 5,776-point k-mesh for the density of states, spin-polarised): 75 s on 16 vCPUs (AMD EPYC)."]}}